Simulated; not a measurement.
{"formula": "C8H5BrN2S", "space_group": "P-1", "property": "effective masses", "method": {"name": "r²SCAN+rVV10 without spin–orbit coupling or phonons, as the bare bands' conductivity masses, averaged over each edge's carriers at 300 K", "program": "The DFT code and BoltzTraP2 26.3.1"}, "notes": ["A carrier's mass is the harmonic mean over directions.", "The distance to the next band is the least at one k-point, among the states within 0.1 eV of the edge.", "Coordinates of k are in the reciprocal axes of the conventional cell.", "The remaining notes are on the crystal's structure and ground state.", "In a crystal of molecules, the gap in r²SCAN+rVV10 was typically 35 to 45% narrower than by G₀W₀ in our tests."], "values": {"electron_mass_mₑ": 4.0, "electron_masses_by_direction_mₑ": {"at 9° from a": 1.8, "at 16° from the normal to the ac plane": 8.2, "at 10° from the normal to the ab plane": 16}, "electron_density_of_states_mass_mₑ": 5.4, "effective_density_of_conduction_states_at_300_K_per_cm3": 3.1e+20, "conduction_bottom_at": "zone-boundary point k = (0.5, 0, 0)", "distance_to_the_next_conduction_band_eV": 0.01, "hole_mass_mₑ": 3.1, "hole_masses_by_direction_mₑ": {"at 5° from [1−1−1]": 1.4, "at 16° from [110]": 5.3, "at 18° from [1−11]": 15}, "hole_density_of_states_mass_mₑ": 4.3, "effective_density_of_valence_states_at_300_K_per_cm3": 2.3e+20, "valence_top_at": "zone-boundary point k = (0.5, 0, 0.5)", "distance_to_the_next_valence_band_eV": 0.15}, "structure": {"cell": {"a": 5.752, "b": 7.117, "c": 9.875, "alpha": 84.89, "beta": 87.77, "gamma": 78.85}, "sites": [["C", "2i", 0.0002, 0.2657, 0.4571], ["C", "2i", 0.0047, 0.8586, 0.1653], ["C", "2i", 0.0206, 0.6571, 0.7647], ["C", "2i", 0.075, 0.7539, 0.4008], ["C", "2i", 0.079, 0.1543, 0.7012], ["C", "2i", 0.2163, 0.264, 0.2413], ["C", "2i", 0.3086, 0.6809, 0.3614], ["C", "2i", 0.3747, 0.7011, 0.2255], ["H", "2i", 0.112, 0.6004, 0.8577], ["H", "2i", 0.1136, 0.07, 0.9146], ["H", "2i", 0.2622, 0.092, 0.6782], ["H", "2i", 0.4369, 0.6096, 0.4352], ["H", "2i", 0.4445, 0.3561, 0.8061], ["N", "2i", 0.1397, 0.6564, 0.6433], ["N", "2i", 0.2277, 0.7873, 0.1274], ["S", "2i", 0.2928, 0.188, 0.4056], ["Br", "2i", 0.4427, 0.2362, 0.1]], "relaxed_in": "r²SCAN+rVV10", "starting_structure": "a measured one from the Crystallography Open Database"}, "ground_state": {"method": "r²SCAN+rVV10", "program": "dft", "energy_above_hull_meV_per_atom": 333, "magnetic_order": "none"}, "notes_on_the_results": {"notes": ["The remaining notes are on the crystal's structure and ground state.", "Its volume ends 6% smaller than in the measured structure from which it began. The calculation leaves out thermal and zero-point expansion."], "on_the_method": {"known_error": "We have no test on crystals of molecules or on bands as narrow as its electrons' and holes', whose masses depend strongly on the functional, and whose real carriers often hop as small polarons."}}, "run_times": {"this_property": ["r²SCAN+rVV10 single point with band energies, 5 runs (34 atoms, 24 k-points): from 11 s (bands at 71 k-points) to 28 s (bands at 320 k-points) on 16 vCPUs, summing to 96 s.", "BoltzTraP2, band interpolation and Boltzmann transport (34 atoms, 4 bands, 591 irreducible k-points): 5 s on 4 vCPUs (Intel Xeon).", "Together these used 26 vCPU-minutes."]}}